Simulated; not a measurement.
{"material": "monolayer GaSe on Mg(10-10)", "family": "contacts to monolayer semiconductors", "design": {"channel": "GaSe", "contact": "Mg", "face": "(10-10)"}, "system": "monolayer GaSe on Mg(10-10)", "channel": "GaSe", "contact": "Mg", "contact_structure": "hcp", "contact_face": "(10-10)", "method": "One unstrained sheet on a slab of the contact, relaxed in r²SCAN+rVV10 by our DFT code, with 0.1 eV of Gaussian smearing, from a structure that the learned potential PET-MAD had chosen and relaxed. The free sheet's HSE06 band edges, with spin–orbit shifts from r²SCAN in VASP, are placed by the electrostatic potential at the sheet's innermost atoms. The values are the cells' weighted mean.", "check_against_measurements": {"summary": "Against published spectra of 18 monolayers on clean conductors (such as those of Bruix et al.), hole barriers were 0.20 eV off (root mean square, and 0.64 at worst), and the change from one channel to another 0.13 eV off, while three monolayer transistors' electron barriers (Xing et al. and Liu et al.) were 0.16 to 0.63 eV under the calculated ones. The change from one contact to another is much less sure: in those spectra it was 0.23 eV off, no better than predicting no change (0.20), and in devices, mostly of thicker flakes that were calculated as one sheet, it was 0.34 eV off against 0.42, a gain that rests on one laboratory's series, with only 5 of 14 large calculated changes measured at half their size or more. One more measured contact gave no result, as its relaxation didn't settle. A later comparison, with one spectrum each of MoSSe, WSSe, PtTe₂, phosphorene, arsenene and PbI₂ (such as that of Sakano et al.), was worse: their hole barriers were 0.38 eV off (0.73 for phosphorene), and a change of channel 0.41 eV, against 0.73 for predicting none. Beyond those, only the dichalcogenides of Mo and W, PtSe₂, InSe and GaSe were compared. The other properties, the metallic compounds and most of the other contacts weren't.", "properties": {"electron barrier": {"bar": "missed, with an error of 0.23 eV in a change of contact in spectra, against 0.20 for predicting no change, though it met the bar in devices and, over all the spectra, for a change of channel", "least_change_taken_as_resolved": "0.45 eV"}, "hole barrier": {"bar": "missed, with an error of 0.23 eV in a change of contact in spectra, against 0.20 for predicting no change, though it met the bar in devices and, over all the spectra, for a change of channel", "least_change_taken_as_resolved": "0.45 eV"}}, "failed": {"a barrier's change between two contacts, against spectra": "an error in a change of 0.23 eV, against a bar of 0.40 and 0.20 for predicting no change, though it beat that against devices"}}, "limits": "This is an ideal, clean and static contact to an undoped sheet, unlike a metal that is evaporated straight onto one. The free sheet's edges are moved rigidly, which leaves out the contact's screening of the gap and the mixing of their states. Barriers read from transistors can be far lower. Only pure Fe, Co and Ni have spin, and no charge density wave is looked for, though a contact's free top layer can relax into one. The sheet can shift one thin slab's work function by up to about 0.3 eV.", "definitions": "The electron barrier is the sheet's conduction edge less the Fermi level, and the hole barrier the Fermi level less its valence edge. The spacing is between the two facing planes of atoms. The work of separation parts the two without letting either relax.", "free_sheet": {"structure": "GaSe type", "lattice_A": [3.75, 3.75], "ionisation_energy_eV": 6.312, "electron_affinity_eV": 3.324}, "values": {"electron_barrier_eV": 0.448, "hole_barrier_eV": 2.54, "work_function_of_slab_underside_eV": 3.698, "vacuum_level_change_on_adding_sheet_eV": 0.106, "rigid_work_of_separation_J_per_m2": 0.336, "spacing_between_outer_planes_A": 2.86}, "cells": [{"contact_thickness": "8 planes", "contact_strains": [0.0234, -0.0291], "area_A2": 97.44, "weight": 0.5, "values": {"electron_barrier_eV": 0.443, "hole_barrier_eV": 2.545, "work_function_of_slab_underside_eV": 3.727, "vacuum_level_change_on_adding_sheet_eV": 0.071, "rigid_work_of_separation_J_per_m2": 0.327, "spacing_between_outer_planes_A": 2.888}, "largest_force_eV_per_A": 0.002, "structure_from_learned_potential": {"cell_A": [[-0.0, 6.496, 0.0], [-15.001, 0.0, 0.0], [0.0, 0.0, 30.646]], "symbols": ["Ga", "Ga", "Se", "Se", "Ga", "Ga", "Se", "Se", "Ga", "Ga", "Se", "Se", "Ga", "Ga", "Se", "Se", "Ga", "Ga", "Se", "Se", "Ga", "Ga", "Se", "Se", "Ga", "Ga", "Se", "Se", "Ga", "Ga", "Se", "Se", "Mg", "Mg", "Mg", "Mg", "Mg", "Mg", "Mg", "Mg", "Mg", "Mg", "Mg", "Mg", "Mg", "Mg", "Mg", "Mg", "Mg", "Mg", "Mg", "Mg", "Mg", "Mg", "Mg", "Mg", "Mg", "Mg", "Mg", "Mg", "Mg", "Mg", "Mg", "Mg", "Mg", "Mg", "Mg", "Mg", "Mg", "Mg", "Mg", "Mg", "Mg", "Mg", "Mg", "Mg", "Mg", "Mg", "Mg", "Mg"], "positions_A": [[-20.963, 4.409, 22.484], [-20.973, 4.398, 20.032], [-20.964, 6.577, 23.642], [-20.934, 6.567, 18.83], [-22.831, 7.657, 22.459], [-22.822, 7.694, 19.992], [-22.834, 9.814, 23.646], [-22.834, 9.834, 18.794], [-17.214, 4.409, 22.459], [-17.211, 4.447, 19.992], [-17.209, 6.567, 23.646], [-17.201, 6.588, 18.794], [-19.081, 7.657, 22.486], [-19.063, 7.645, 20.034], [-19.08, 9.826, 23.642], [-19.098, 9.814, 18.831], [-13.451, 4.411, 22.468], [-13.429, 4.428, 20.009], [-13.456, 6.572, 23.644], [-13.474, 6.576, 18.801], [-15.335, 7.653, 22.486], [-15.337, 7.624, 20.038], [-15.334, 9.828, 23.627], [-15.316, 9.812, 18.854], [-9.707, 4.405, 22.487], [-9.698, 4.375, 20.039], [-9.708, 6.58, 23.628], [-9.715, 6.564, 18.855], [-11.592, 7.657, 22.467], [-11.605, 7.676, 20.008], [-11.586, 9.819, 23.643], [-11.559, 9.824, 18.802], [-10.017, 3.245, 15.955], [-4.966, 3.247, 16.011], [-0.018, 3.256, 16.014], [-9.984, 0.008, 16.016], [-5.036, -0.0, 16.006], [0.017, -0.002, 15.959], [-7.502, 4.875, 15.157], [-2.502, 4.88, 15.153], [-12.499, 4.88, 15.162], [-7.5, 1.633, 15.152], [-2.5, 1.628, 15.158], [-12.504, 1.631, 15.161], [-10.001, 4.872, 13.25], [-5.0, 4.872, 13.25], [0.0, 4.872, 13.25], [-10.001, 1.624, 13.25], [-5.0, 1.624, 13.25], [0.0, 1.624, 13.25], [-7.5, 6.496, 12.431], [-2.5, 6.496, 12.431], [-12.501, 6.496, 12.431], [-7.5, 3.248, 12.431], [-2.5, 3.248, 12.431], [-12.501, 3.248, 12.431], [-10.001, 6.496, 10.49], [-5.0, 6.496, 10.49], [0.0, 6.496, 10.49], [-10.001, 3.248, 10.49], [-5.0, 3.248, 10.49], [0.0, 3.248, 10.49], [-7.5, 1.624, 9.705], [-2.5, 1.624, 9.705], [-12.501, 1.624, 9.705], [-7.5, 4.872, 9.705], [-2.5, 4.872, 9.705], [-12.501, 4.872, 9.705], [-10.001, 1.624, 7.741], [-5.0, 1.624, 7.741], [0.0, 1.624, 7.741], [-10.001, 4.872, 7.741], [-5.0, 4.872, 7.741], [0.0, 4.872, 7.741], [-7.5, 3.248, 7.0], [-2.5, 3.248, 7.0], [-12.501, 3.248, 7.0], [-7.5, 6.496, 7.0], [-2.5, 6.496, 7.0], [-12.501, 6.496, 7.0]]}, "structure_after_dft": {"cell_A": [[-0.0, 6.496, 0.0], [-15.001, 0.0, 0.0], [0.0, 0.0, 30.646]], "symbols": ["Ga", "Ga", "Se", "Se", "Ga", "Ga", "Se", "Se", "Ga", "Ga", "Se", "Se", "Ga", "Ga", "Se", "Se", "Ga", "Ga", "Se", "Se", "Ga", "Ga", "Se", "Se", "Ga", "Ga", "Se", "Se", "Ga", "Ga", "Se", "Se", "Mg", "Mg", "Mg", "Mg", "Mg", "Mg", "Mg", "Mg", "Mg", "Mg", "Mg", "Mg", "Mg", "Mg", "Mg", "Mg", "Mg", "Mg", "Mg", "Mg", "Mg", "Mg", "Mg", "Mg", "Mg", "Mg", "Mg", "Mg", "Mg", "Mg", "Mg", "Mg", "Mg", "Mg", "Mg", "Mg", "Mg", "Mg", "Mg", "Mg", "Mg", "Mg", "Mg", "Mg", "Mg", "Mg", "Mg", "Mg"], "positions_A": [[-20.959, 4.396, 22.514], [-20.974, 4.393, 20.083], [-20.963, 6.562, 23.667], [-20.933, 6.558, 18.888], [-22.829, 7.641, 22.489], [-22.821, 7.676, 20.049], [-22.832, 9.799, 23.666], [-22.84, 9.825, 18.871], [-17.212, 4.393, 22.489], [-17.22, 4.429, 20.049], [-17.21, 6.551, 23.666], [-17.203, 6.577, 18.871], [-19.083, 7.643, 22.514], [-19.069, 7.639, 20.084], [-19.079, 9.81, 23.666], [-19.108, 9.805, 18.89], [-13.453, 4.396, 22.498], [-13.434, 4.415, 20.063], [-13.453, 6.557, 23.668], [-13.481, 6.567, 18.868], [-15.332, 7.638, 22.518], [-15.338, 7.62, 20.091], [-15.335, 9.812, 23.653], [-15.323, 9.803, 18.913], [-9.709, 4.39, 22.518], [-9.704, 4.371, 20.091], [-9.706, 6.565, 23.652], [-9.717, 6.555, 18.914], [-11.588, 7.644, 22.497], [-11.607, 7.664, 20.061], [-11.588, 9.804, 23.668], [-11.561, 9.815, 18.868], [-10.022, 3.25, 15.955], [-4.964, 3.253, 16.009], [-0.016, 3.256, 16.027], [-9.986, 0.008, 16.027], [-5.038, 0.005, 16.007], [0.023, 0.002, 15.958], [-7.501, 4.865, 15.137], [-2.501, 4.888, 15.133], [-12.5, 4.876, 15.13], [-7.5, 1.64, 15.132], [-2.5, 1.617, 15.138], [-12.502, 1.629, 15.129], [-10.001, 4.872, 13.21], [-5.0, 4.872, 13.21], [0.0, 4.872, 13.21], [-10.001, 1.624, 13.21], [-5.0, 1.624, 13.21], [0.0, 1.624, 13.21], [-7.5, 6.496, 12.405], [-2.5, 6.496, 12.405], [-12.501, 6.496, 12.405], [-7.5, 3.248, 12.405], [-2.5, 3.248, 12.405], [-12.501, 3.248, 12.405], [-10.001, 6.496, 10.442], [-5.0, 6.496, 10.442], [0.0, 6.496, 10.442], [-10.001, 3.248, 10.442], [-5.0, 3.248, 10.442], [0.0, 3.248, 10.442], [-7.5, 1.624, 9.679], [-2.5, 1.624, 9.679], [-12.501, 1.624, 9.679], [-7.5, 4.872, 9.679], [-2.5, 4.872, 9.679], [-12.501, 4.872, 9.679], [-10.001, 1.624, 7.692], [-5.0, 1.624, 7.692], [0.0, 1.624, 7.692], [-10.001, 4.872, 7.692], [-5.0, 4.872, 7.692], [0.0, 4.872, 7.692], [-7.5, 3.248, 6.952], [-2.5, 3.248, 6.952], [-12.501, 3.248, 6.952], [-7.5, 6.496, 6.952], [-2.5, 6.496, 6.952], [-12.501, 6.496, 6.952]]}}, {"contact_thickness": "10 planes", "contact_strains": [0.0234, -0.0291], "area_A2": 97.44, "weight": 0.5, "values": {"electron_barrier_eV": 0.452, "hole_barrier_eV": 2.536, "work_function_of_slab_underside_eV": 3.669, "vacuum_level_change_on_adding_sheet_eV": 0.141, "rigid_work_of_separation_J_per_m2": 0.345, "spacing_between_outer_planes_A": 2.832}, "largest_force_eV_per_A": 0.02, "structure_from_learned_potential": {"cell_A": [[-0.0, 6.496, 0.0], [-15.001, 0.0, 0.0], [0.0, 0.0, 33.39]], "symbols": ["Ga", "Ga", "Se", "Se", "Ga", "Ga", "Se", "Se", "Ga", "Ga", "Se", "Se", "Ga", "Ga", "Se", "Se", "Ga", "Ga", "Se", "Se", "Ga", "Ga", "Se", "Se", "Ga", "Ga", "Se", "Se", "Ga", "Ga", "Se", "Se", "Mg", "Mg", "Mg", "Mg", "Mg", "Mg", "Mg", "Mg", "Mg", "Mg", "Mg", "Mg", "Mg", "Mg", "Mg", "Mg", "Mg", "Mg", "Mg", "Mg", "Mg", "Mg", "Mg", "Mg", "Mg", "Mg", "Mg", "Mg", "Mg", "Mg", "Mg", "Mg", "Mg", "Mg", "Mg", "Mg", "Mg", "Mg", "Mg", "Mg", "Mg", "Mg", "Mg", "Mg", "Mg", "Mg", "Mg", "Mg", "Mg", "Mg", "Mg", "Mg", "Mg", "Mg", "Mg", "Mg", "Mg", "Mg", "Mg", "Mg"], "positions_A": [[-20.962, 4.416, 25.23], [-20.973, 4.404, 22.777], [-20.963, 6.585, 26.386], [-20.932, 6.574, 21.577], [-22.83, 7.664, 25.203], [-22.821, 7.704, 22.738], [-22.832, 9.822, 26.39], [-22.832, 9.842, 21.535], [-17.213, 4.416, 25.203], [-17.21, 4.456, 22.738], [-17.208, 6.574, 26.39], [-17.201, 6.595, 21.536], [-19.081, 7.665, 25.232], [-19.06, 7.651, 22.78], [-19.079, 9.834, 26.387], [-19.097, 9.821, 21.578], [-13.45, 4.418, 25.212], [-13.426, 4.436, 22.752], [-13.455, 6.579, 26.388], [-13.473, 6.583, 21.543], [-15.334, 7.661, 25.23], [-15.337, 7.63, 22.782], [-15.334, 9.836, 26.371], [-15.315, 9.821, 21.6], [-9.707, 4.413, 25.231], [-9.696, 4.381, 22.783], [-9.707, 6.588, 26.371], [-9.713, 6.572, 21.601], [-11.592, 7.665, 25.211], [-11.605, 7.684, 22.751], [-11.586, 9.826, 26.386], [-11.557, 9.831, 21.544], [-10.017, 3.246, 18.708], [-4.966, 3.249, 18.76], [-0.018, 3.257, 18.762], [-9.984, 0.01, 18.763], [-5.035, 0.001, 18.757], [0.016, -0.001, 18.712], [-7.502, 4.877, 17.896], [-2.503, 4.882, 17.891], [-12.499, 4.882, 17.901], [-7.499, 1.634, 17.891], [-2.501, 1.63, 17.897], [-12.505, 1.633, 17.9], [-10.001, 4.872, 16.005], [-5.0, 4.872, 16.005], [0.0, 4.872, 16.005], [-10.001, 1.624, 16.005], [-5.0, 1.624, 16.005], [0.0, 1.624, 16.005], [-7.5, 6.496, 15.163], [-2.5, 6.496, 15.163], [-12.501, 6.496, 15.163], [-7.5, 3.248, 15.163], [-2.5, 3.248, 15.163], [-12.501, 3.248, 15.163], [-10.001, 6.496, 13.246], [-5.0, 6.496, 13.246], [0.0, 6.496, 13.246], [-10.001, 3.248, 13.246], [-5.0, 3.248, 13.246], [0.0, 3.248, 13.246], [-7.5, 1.624, 12.433], [-2.5, 1.624, 12.433], [-12.501, 1.624, 12.433], [-7.5, 4.872, 12.433], [-2.5, 4.872, 12.433], [-12.501, 4.872, 12.433], [-10.001, 1.624, 10.502], [-5.0, 1.624, 10.502], [0.0, 1.624, 10.502], [-10.001, 4.872, 10.502], [-5.0, 4.872, 10.502], [0.0, 4.872, 10.502], [-7.5, 3.248, 9.706], [-2.5, 3.248, 9.706], [-12.501, 3.248, 9.706], [-7.5, 6.496, 9.706], [-2.5, 6.496, 9.706], [-12.501, 6.496, 9.706], [-10.001, 3.248, 7.751], [-5.0, 3.248, 7.751], [0.0, 3.248, 7.751], [-10.001, 6.496, 7.751], [-5.0, 6.496, 7.751], [0.0, 6.496, 7.751], [-7.5, 4.872, 7.0], [-2.5, 4.872, 7.0], [-12.501, 4.872, 7.0], [-7.5, 1.624, 7.0], [-2.5, 1.624, 7.0], [-12.501, 1.624, 7.0]]}, "structure_after_dft": {"cell_A": [[-0.0, 6.496, 0.0], [-15.001, 0.0, 0.0], [0.0, 0.0, 33.39]], "symbols": ["Ga", "Ga", "Se", "Se", "Ga", "Ga", "Se", "Se", "Ga", "Ga", "Se", "Se", "Ga", "Ga", "Se", "Se", "Ga", "Ga", "Se", "Se", "Ga", "Ga", "Se", "Se", "Ga", "Ga", "Se", "Se", "Ga", "Ga", "Se", "Se", "Mg", "Mg", "Mg", "Mg", "Mg", "Mg", "Mg", "Mg", "Mg", "Mg", "Mg", "Mg", "Mg", "Mg", "Mg", "Mg", "Mg", "Mg", "Mg", "Mg", "Mg", "Mg", "Mg", "Mg", "Mg", "Mg", "Mg", "Mg", "Mg", "Mg", "Mg", "Mg", "Mg", "Mg", "Mg", "Mg", "Mg", "Mg", "Mg", "Mg", "Mg", "Mg", "Mg", "Mg", "Mg", "Mg", "Mg", "Mg", "Mg", "Mg", "Mg", "Mg", "Mg", "Mg", "Mg", "Mg", "Mg", "Mg", "Mg", "Mg"], "positions_A": [[-20.958, 4.415, 25.206], [-20.977, 4.402, 22.776], [-20.962, 6.582, 26.358], [-20.929, 6.568, 21.579], [-22.826, 7.66, 25.179], [-22.818, 7.692, 22.738], [-22.83, 9.817, 26.359], [-22.84, 9.837, 21.55], [-17.211, 4.413, 25.179], [-17.22, 4.445, 22.738], [-17.208, 6.569, 26.359], [-17.201, 6.59, 21.55], [-19.08, 7.662, 25.207], [-19.064, 7.648, 22.777], [-19.076, 9.83, 26.357], [-19.11, 9.816, 21.581], [-13.448, 4.416, 25.189], [-13.429, 4.429, 22.751], [-13.451, 6.575, 26.36], [-13.485, 6.58, 21.551], [-15.331, 7.656, 25.211], [-15.34, 7.628, 22.785], [-15.332, 9.833, 26.341], [-15.32, 9.814, 21.608], [-9.706, 4.408, 25.211], [-9.7, 4.38, 22.785], [-9.705, 6.585, 26.34], [-9.717, 6.566, 21.609], [-11.589, 7.664, 25.188], [-11.609, 7.678, 22.75], [-11.586, 9.823, 26.36], [-11.555, 9.828, 21.55], [-10.024, 3.251, 18.71], [-4.963, 3.256, 18.749], [-0.015, 3.258, 18.76], [-9.986, 0.011, 18.76], [-5.038, 0.008, 18.747], [0.026, 0.004, 18.712], [-7.502, 4.868, 17.893], [-2.5, 4.891, 17.889], [-12.499, 4.879, 17.884], [-7.5, 1.643, 17.888], [-2.499, 1.62, 17.894], [-12.502, 1.632, 17.884], [-10.001, 4.872, 15.996], [-5.0, 4.872, 15.996], [0.0, 4.872, 15.996], [-10.001, 1.624, 15.996], [-5.0, 1.624, 15.996], [0.0, 1.624, 15.996], [-7.5, 6.496, 15.164], [-2.5, 6.496, 15.164], [-12.501, 6.496, 15.164], [-7.5, 3.248, 15.164], [-2.5, 3.248, 15.164], [-12.501, 3.248, 15.164], [-10.001, 6.496, 13.227], [-5.0, 6.496, 13.227], [0.0, 6.496, 13.227], [-10.001, 3.248, 13.227], [-5.0, 3.248, 13.227], [0.0, 3.248, 13.227], [-7.5, 1.624, 12.45], [-2.5, 1.624, 12.45], [-12.501, 1.624, 12.45], [-7.5, 4.872, 12.45], [-2.5, 4.872, 12.45], [-12.501, 4.872, 12.45], [-10.001, 1.624, 10.487], [-5.0, 1.624, 10.487], [0.0, 1.624, 10.487], [-10.001, 4.872, 10.487], [-5.0, 4.872, 10.487], [0.0, 4.872, 10.487], [-7.5, 3.248, 9.727], [-2.5, 3.248, 9.727], [-12.501, 3.248, 9.727], [-7.5, 6.496, 9.727], [-2.5, 6.496, 9.727], [-12.501, 6.496, 9.727], [-10.001, 3.248, 7.752], [-5.0, 3.248, 7.752], [0.0, 3.248, 7.752], [-10.001, 6.496, 7.752], [-5.0, 6.496, 7.752], [0.0, 6.496, 7.752], [-7.5, 4.872, 7.046], [-2.5, 4.872, 7.046], [-12.501, 4.872, 7.046], [-7.5, 1.624, 7.046], [-2.5, 1.624, 7.046], [-12.501, 1.624, 7.046]]}}], "run_times": ["starting structure from the learned potential PET-MAD, 2 runs (80 to 92 atoms): 41 s each on 16 vCPUs (AMD EPYC).", "r²SCAN+rVV10 relaxation in our DFT code, 2 runs (80 to 92 atoms): 362 to 524 s each on 16 vCPUs (AMD EPYC).", "r²SCAN+rVV10 single point in our DFT code, 2 runs (80 to 92 atoms): 66 to 82 s each on 60 vCPUs (AMD EPYC).", "r²SCAN+rVV10 single points on the whole and its two parts in our DFT code, 2 runs (80 to 92 atoms): 279 to 402 s each on 16 vCPUs (AMD EPYC, Intel Xeon)."]}